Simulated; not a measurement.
{"material": "amorphous Ge₂₈Se₆₂S₁₀", "family": "infrared chalcogenide glasses", "design": {"base": "Se", "second": "Ge", "second_percent": 28, "third": "S", "third_percent": 10, "fourth": null, "fourth_percent": 0}, "nominal_atomic_percent": {"Ge": 28.0, "S": 10.0, "Se": 62.0}, "method": "One cell of this glass, which learned potentials quenched from the melt and DFT then relaxed. One cell's values scatter about the glass's. The melts were cooled under a load, which was chosen to bring six trial glasses near their measured densities. So fast a quench leaves more disorder than a real glass has, and the composition may really crystallise or unmix. VASP then calculated the cells in r²SCAN+rVV10 at one k-point, without spin. A learned potential proposes how the ions follow a strain or a field, and directions in which it slides are pinned. That can leave one cell's modulus a fifth too high. The moduli are Voigt's averages, an upper bound. Neighbours are counted within 0.4 Å of the sum of their covalent radii but not across four-membered rings, and their means are over the atoms. The mean bond length averages each kind of bond's median. The formation energy is from the elements' crystals and molecules, with no correction. The electrons' responses are plain r²SCAN's. The spectrum is of independent electrons on a finer mesh, with the empty bands raised by HSE06's shift. Tauc's line is fitted where α is 100,000 to 400,000 per cm. The index is at 1550 nm, from that spectrum alone. The index leaves out the defects' absorption, below the Tauc gap or under 0.25 eV in r²SCAN. A nearly gapless cell's index can be a fifth from the others'.", "check_against_measurements": {"summary": "Against measurements on chalcogenide films and glasses, this method's mean error, and its root-mean-square error in a change, were: density 3% low and 4% (32 cases, and 1 with no value); Young's modulus 14% low and 20% (32 cases); index 7% high and 11% (18 cases); dielectric constant κ 4% high and 24% (8 cases, and 2 with no value); Tauc gap 22% low and 29% (27 cases). Over amorphous materials of all sorts, they were 1% high and 2% for 50 bond lengths, and 1% high and 13% for 53 coordination numbers. Between like materials the Tauc gap did no better than predicting no change. There were too few cases to judge dielectric constant κ. No formation energy or thermal conductivity was compared.", "properties": {"density": {"bar": "met", "least_change_taken_as_resolved": "10%"}, "Young's modulus": {"bar": "missed, with an error in a change of 20%, against a bar of 13% and 44% for predicting no change", "least_change_taken_as_resolved": "22%"}, "refractive index": {"bar": "missed, with an error in a change of 11%, against a bar of 3.5% and 22% for predicting no change", "least_change_taken_as_resolved": "13%"}, "mean bond length": {"bar": "missed, with an error in a change of 2.7% among films, against a bar of 2% and 22% for predicting no change", "least_change_taken_as_resolved": "4%"}, "mean coordination number": {"bar": "missed, with an error in a change of 13% (15% among films), against a bar of 10% and 69% for predicting no change", "least_change_taken_as_resolved": "17%"}}, "failed": {"Tauc gap, between like materials": "an error in a change of 29%, against a bar of 9% and 24% for predicting no change"}}, "atoms_in_the_cell": {"Ge": 28, "S": 10, "Se": 62}, "density_g_per_cm3": 3.81, "youngs_modulus_gpa": 13.223, "mean_coordination": 2.56, "mean_bond_length_angstrom": 2.352, "formation_energy_ev_per_atom": -0.184, "static_dielectric_constant": 6.605, "refractive_index": 2.292, "tauc_gap_ev": 1.823, "bulk_modulus_gpa": 10.156, "shear_modulus_gpa": 5.153, "electronic_dielectric_constant": 5.214, "hse06_gap_between_levels_at_gamma_ev": 2.011, "failures": [], "structure_from_the_learned_potential": {"cubic_cell_side_angstrom": 14.589, "positions_angstrom": {"Ge": [[2.711, 12.104, 3.645], [11.76, 2.501, 0.59], [0.171, 10.514, 4.001], [11.479, 8.455, 4.154], [1.253, 5.134, 6.502], [6.344, 8.794, 11.321], [11.551, 14.39, 5.632], [9.663, 7.533, 7.469], [4.656, 4.59, 5.691], [13.783, 13.986, 8.224], [2.175, 4.325, 12.488], [6.355, 6.09, 9.265], [11.558, 3.647, 11.975], [6.306, 14.201, 10.994], [1.025, 11.244, 12.811], [11.373, 1.555, 3.332], [4.226, 4.51, 0.535], [5.805, 14.141, 4.256], [9.426, 10.381, 12.577], [0.122, 7.015, 4.629], [6.13, 3.152, 2.962], [10.637, 9.567, 0.518], [6.6, 13.286, 7.999], [0.0, 4.306, 9.91], [6.004, 10.515, 3.941], [12.651, 11.607, 13.182], [5.881, 6.758, 3.293], [4.106, 10.948, 13.13]], "S": [[5.779, 2.94, 0.786], [12.514, 6.634, 4.874], [4.132, 3.35, 3.908], [10.811, 13.978, 3.576], [1.122, 7.378, 6.61], [8.656, 10.558, 0.088], [10.055, 2.761, 2.029], [4.268, 4.878, 12.93], [3.076, 4.09, 7.18], [0.864, 4.935, 4.314]], "Se": [[7.273, 6.622, 11.373], [13.399, 1.767, 2.114], [2.63, 14.319, 9.176], [0.623, 12.276, 2.504], [5.681, 10.371, 6.311], [4.008, 10.329, 2.732], [7.983, 10.389, 10.735], [3.627, 14.268, 3.272], [0.852, 1.068, 8.494], [10.402, 13.439, 7.455], [2.877, 0.167, 11.476], [5.076, 12.973, 13.992], [2.009, 3.842, 1.151], [13.348, 2.516, 10.895], [7.511, 5.028, 3.499], [4.488, 6.905, 5.205], [10.577, 8.859, 9.243], [2.373, 10.866, 0.13], [5.41, 9.007, 13.448], [11.646, 0.296, 8.86], [10.889, 7.734, 1.961], [9.678, 4.465, 9.037], [4.872, 9.138, 9.485], [1.8, 11.138, 5.661], [10.783, 8.473, 12.984], [6.687, 3.771, 6.671], [13.867, 9.708, 12.457], [10.792, 12.186, 11.847], [11.345, 0.719, 13.669], [12.44, 10.585, 4.552], [7.173, 13.325, 13.028], [5.13, 12.548, 9.727], [10.553, 5.497, 10.958], [11.414, 2.173, 5.592], [14.335, 13.263, 12.986], [12.172, 11.328, 0.902], [14.332, 6.498, 10.78], [0.696, 6.155, 12.92], [14.293, 11.972, 9.365], [9.882, 1.985, 12.343], [10.851, 5.479, 7.289], [12.202, 4.522, 14.081], [1.63, 2.471, 13.875], [4.593, 6.703, 1.31], [5.079, 14.32, 6.511], [7.242, 12.451, 3.403], [7.364, 1.26, 3.638], [7.955, 0.128, 9.361], [13.352, 10.669, 7.569], [9.505, 8.743, 5.415], [7.183, 8.722, 2.894], [12.806, 8.629, 8.477], [13.769, 13.624, 5.855], [6.108, 3.73, 8.933], [4.109, 6.933, 9.298], [4.83, 1.436, 11.474], [2.701, 10.969, 11.186], [2.29, 3.807, 10.221], [0.662, 8.467, 2.876], [7.668, 11.379, 7.048], [7.309, 7.324, 7.472], [14.026, 4.113, 7.624]]}}, "structure_relaxed_by_dft": {"cubic_cell_side_angstrom": 14.675, "positions_angstrom": {"Ge": [[2.723, 12.179, 3.729], [11.81, 2.507, 0.594], [0.132, 10.634, 4.036], [11.559, 8.552, 4.189], [1.297, 5.192, 6.547], [6.392, 8.868, 11.367], [11.55, 14.47, 5.665], [9.768, 7.647, 7.514], [4.699, 4.629, 5.738], [13.826, 14.032, 8.252], [2.204, 4.348, 12.534], [6.485, 6.16, 9.277], [11.663, 3.612, 12.006], [6.32, 14.258, 11.084], [1.015, 11.287, 12.891], [11.397, 1.593, 3.367], [4.247, 4.555, 0.522], [5.871, 14.196, 4.314], [9.456, 10.487, 12.671], [0.137, 7.107, 4.695], [6.13, 3.162, 2.994], [10.691, 9.67, 0.544], [6.666, 13.319, 8.091], [0.034, 4.259, 9.939], [6.05, 10.568, 3.988], [12.702, 11.688, 13.259], [5.921, 6.785, 3.318], [4.1, 10.963, 13.169]], "S": [[5.766, 2.945, 0.812], [12.606, 6.737, 4.929], [4.132, 3.41, 3.936], [10.834, 14.091, 3.583], [1.144, 7.437, 6.688], [8.701, 10.671, 0.111], [10.096, 2.808, 2.035], [4.317, 4.909, 12.992], [3.124, 4.154, 7.243], [0.869, 5.015, 4.357]], "Se": [[7.382, 6.719, 11.397], [13.439, 1.783, 2.145], [2.62, 14.343, 9.181], [0.659, 12.369, 2.527], [5.776, 10.395, 6.356], [4.023, 10.394, 2.817], [8.03, 10.491, 10.813], [3.665, 14.333, 3.382], [0.83, 1.019, 8.49], [10.396, 13.566, 7.51], [2.864, 0.052, 11.481], [5.071, 12.979, 14.051], [1.996, 3.992, 1.118], [13.443, 2.476, 10.907], [7.527, 5.024, 3.567], [4.522, 6.944, 5.225], [10.641, 8.972, 9.293], [2.385, 10.934, 0.121], [5.406, 9.03, 13.486], [11.705, 0.332, 8.872], [10.968, 7.838, 1.995], [9.764, 4.575, 9.071], [4.943, 9.207, 9.512], [1.729, 11.253, 5.735], [10.83, 8.581, 13.094], [6.716, 3.769, 6.717], [13.91, 9.76, 12.576], [10.845, 12.278, 11.919], [11.389, 0.696, 13.793], [12.491, 10.701, 4.573], [7.185, 13.369, 13.113], [5.158, 12.6, 9.801], [10.603, 5.488, 11.066], [11.461, 2.178, 5.648], [14.409, 13.321, 13.041], [12.227, 11.446, 0.911], [14.49, 6.471, 10.753], [0.692, 6.16, 12.931], [14.294, 12.031, 9.434], [9.99, 1.958, 12.393], [11.02, 5.614, 7.393], [12.32, 4.485, 14.123], [1.629, 2.549, 13.976], [4.726, 6.743, 1.279], [5.161, 14.364, 6.577], [7.307, 12.498, 3.455], [7.382, 1.246, 3.609], [8.032, 0.047, 9.475], [13.446, 10.685, 7.602], [9.565, 8.816, 5.426], [7.161, 8.777, 2.838], [12.885, 8.666, 8.553], [13.77, 13.673, 5.88], [6.164, 3.796, 8.986], [4.237, 6.99, 9.272], [4.794, 1.367, 11.561], [2.661, 10.975, 11.24], [2.318, 3.726, 10.289], [0.66, 8.573, 2.944], [7.744, 11.405, 7.133], [7.427, 7.311, 7.437], [14.165, 4.121, 7.639]]}}, "run_times": ["melt and quench on a learned NEP in LAMMPS, and an anneal on PET-MAD-S 1.6, 6 runs (100 atoms): 1,118 to 1,173 s each on 4 vCPUs (AMD EPYC).", "r²SCAN+rVV10 relaxation in VASP, 6 runs (100 atoms): 340 to 1,731 s each on 16 vCPUs (AMD EPYC, Intel Xeon).", "r²SCAN response to a field in VASP, 4 runs (100 atoms): 1,503 to 2,465 s each on 16 vCPUs (AMD EPYC).", "r²SCAN+rVV10 force constants in VASP, 4 runs (100 atoms): 532 to 668 s each on 16 vCPUs (AMD EPYC).", "r²SCAN+rVV10 elastic constants in VASP, 6 runs (100 atoms): 816 to 2,507 s each on 16 vCPUs (AMD EPYC, Intel Xeon).", "HSE06 levels in VASP, 4 runs (100 atoms): 161 to 336 s each on 16 vCPUs (AMD EPYC).", "r²SCAN optical spectrum in VASP, 4 runs (100 atoms): 415 to 795 s each on 16 vCPUs (AMD EPYC, Intel Xeon)."]}